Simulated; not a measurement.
{"material": "amorphous Sn₀.₉Ti₀.₁O₂ on Si", "family": "amorphous insulators on silicon, germanium and other cubic channels", "design": {"channel": "Si", "host": "Sn", "guest": "Ti", "share": 0.1, "nitrogen": 0}, "what": "one periodic stack of amorphous Sn₀.₉Ti₀.₁O₂ and Si(001), with two interfaces", "formula": "Sn36Ti4O96Si88", "method": "A stack is periodic, with two abrupt interfaces on Si(001), and has no native oxide, interlayer, hydrogen or fixed charge. The insulator has just enough extra anions to take the electrons of the faces' cut bonds. The insulator was melted and quenched between the faces by the learned potential PET-MAD, with every mass set to 25 u, under restraints that keep the channel whole, its back bonds free of anions, the anions apart and the film unpolarised. Then r²SCAN relaxed it for up to about eight steps at one k-point, with the channel's inner planes held, and lined up the two sides by the potentials at their atoms. The insulator's edges are medians over 6 cells of the glass alone, which PET-MAD quenched and r²SCAN relaxed. They are from PBE0 with 1/ε∞ of exact exchange, in one snapshot of PET-MAD's zero-point and 300 K vibrations. The channel's edges are HSE06's at r²SCAN's lattice, with the valence edge raised as spin–orbit coupling raises r²SCAN's. The code is our DFT code, but for the channel's lattice and spin–orbit shift and the glass's ε∞, which are VASP's.", "check_against_measurements": {"summary": "This method failed its check, against internal photoemission from one group on 12 channels and photoemission from seven groups on silicon. Between channels, a change in the insulator's conduction edge over the channel's valence edge was 0.68 eV off (root mean square), where 0.5 was allowed and predicting no change gives 0.70. A change of insulator was 0.69 eV off for electrons, against 0.64, and 0.87 for holes, against 0.92. Without silica, both were about twice as far off as predicting no change. Against internal photoemission, the conduction edges of insulators other than silica lay 0.5 eV too low on silicon, on average, and 0.5 eV too high on germanium. Barriers for holes were 0.7 eV too high on average, and Al₂O₃'s and HfO₂'s on silicon 0.9 to 2.3 eV too high. Nine of the alloy channels weren't compared, SiGe among them. The channel's gap, which the barrier for electrons subtracts, is unchecked, as are the density, the permittivity and the bonds.", "properties": {}}, "caveats": ["The potential feels no long-range field, and it sets where the ions near the interface end up, and so the interface's dipole. Melting eight pairs again in r²SCAN moved their mean barriers by up to 0.7 eV, and the standard errors leave that out.", "A stack has a gap if r²SCAN gives it over 0.3 eV at its one k-point. The others are averaged in, and the mean is unsound if they are the majority.", "By our own rule, a cell is partly crystallised if its cations' strongest Bragg peak is over half a perfect crystal's. Glassy ones have 0.15 to 0.4 of it, and some lie between.", "The hybrid's gaps of these glasses can miss those of real films by about 2 eV either way. Silica's is 9.9 eV against a measured 8.9 (Afanas'ev and Stesmans, 2000)."], "this_stack": {"electron_barrier_ev": null, "hole_barrier_ev": null, "r2scan_gap_at_one_k_point_ev": 0.047}, "mean_of_all_stacks": {"electron_barrier_ev": null, "hole_barrier_ev": null, "percent_with_a_gap": 30.0}, "partly_crystallised": false, "strongest_bragg_peak_of_the_cations": 0.217, "mean_atom_of_the_channel_faces": {"bonds_to_insulator_anions": 2.125, "bonds_to_insulator_cations": 0.0, "bonds_along_the_face": 0.0, "share_with_under_four_bonds": 0.0}, "largest_force_left_ev_angstrom": 0.418, "quench_ps": 15.0, "structure_from_learned_potential": {"lattice_angstrom": [[10.88, 0.0, 0.0], [0.0, 10.88, 0.0], [0.0, 0.0, 31.528]], "sites_fractional": [["Si", 0.0316, 0.0195, 0.4391], ["Si", 0.233, 0.235, 0.4375], ["Si", 0.9772, 0.4744, 0.4376], ["Si", 0.2842, 0.7725, 0.4284], ["Si", 0.4771, 0.9915, 0.4345], ["Si", 0.771, 0.265, 0.4339], ["Si", 0.5374, 0.5317, 0.4298], ["Si", 0.7652, 0.7116, 0.4432], ["Si", 0.1277, 0.3772, 0.3934], ["Si", 0.3719, 0.1325, 0.3911], ["Si", 0.1294, 0.8787, 0.3908], ["Si", 0.39, 0.6312, 0.3861], ["Si", 0.6332, 0.3757, 0.3892], ["Si", 0.8855, 0.1243, 0.3924], ["Si", 0.6246, 0.8984, 0.3899], ["Si", 0.8829, 0.6177, 0.3904], ["Si", 0.0043, 0.2528, 0.3472], ["Si", 0.2514, 0.0037, 0.3461], ["Si", 0.0025, 0.7517, 0.3476], ["Si", 0.2529, 0.5017, 0.3476], ["Si", 0.501, 0.2528, 0.3471], ["Si", 0.7572, 0.0092, 0.3458], ["Si", 0.5102, 0.7585, 0.3444], ["Si", 0.7536, 0.5018, 0.3453], ["Si", 0.125, 0.125, 0.3019], ["Si", 0.375, 0.375, 0.3019], ["Si", 0.125, 0.625, 0.3019], ["Si", 0.375, 0.875, 0.3019], ["Si", 0.625, 0.125, 0.3019], ["Si", 0.875, 0.375, 0.3019], ["Si", 0.625, 0.625, 0.3019], ["Si", 0.875, 0.875, 0.3019], ["Si", 0.0, 0.0, 0.2588], ["Si", 0.25, 0.25, 0.2588], ["Si", 0.0, 0.5, 0.2588], ["Si", 0.25, 0.75, 0.2588], ["Si", 0.5, 0.0, 0.2588], ["Si", 0.75, 0.25, 0.2588], ["Si", 0.5, 0.5, 0.2588], ["Si", 0.75, 0.75, 0.2588], ["Si", 0.125, 0.375, 0.2157], ["Si", 0.375, 0.125, 0.2157], ["Si", 0.125, 0.875, 0.2157], ["Si", 0.375, 0.625, 0.2157], ["Si", 0.625, 0.375, 0.2157], ["Si", 0.875, 0.125, 0.2157], ["Si", 0.625, 0.875, 0.2157], ["Si", 0.875, 0.625, 0.2157], ["Si", 0.0, 0.25, 0.1725], ["Si", 0.25, 0.0, 0.1725], ["Si", 0.0, 0.75, 0.1725], ["Si", 0.25, 0.5, 0.1725], ["Si", 0.5, 0.25, 0.1725], ["Si", 0.75, 0.0, 0.1725], ["Si", 0.5, 0.75, 0.1725], ["Si", 0.75, 0.5, 0.1725], ["Si", 0.125, 0.125, 0.1294], ["Si", 0.375, 0.375, 0.1294], ["Si", 0.125, 0.625, 0.1294], ["Si", 0.375, 0.875, 0.1294], ["Si", 0.625, 0.125, 0.1294], ["Si", 0.875, 0.375, 0.1294], ["Si", 0.625, 0.625, 0.1294], ["Si", 0.875, 0.875, 0.1294], ["Si", 0.0006, 0.9975, 0.0846], ["Si", 0.2483, 0.2494, 0.084], ["Si", 0.9994, 0.4973, 0.0858], ["Si", 0.2463, 0.7526, 0.0851], ["Si", 0.4965, 0.0031, 0.0845], ["Si", 0.7501, 0.2512, 0.0848], ["Si", 0.5039, 0.4899, 0.0861], ["Si", 0.7463, 0.7601, 0.0867], ["Si", 0.1184, 0.3697, 0.0399], ["Si", 0.3676, 0.1203, 0.039], ["Si", 0.1194, 0.8734, 0.0379], ["Si", 0.366, 0.6093, 0.0474], ["Si", 0.6264, 0.3685, 0.0385], ["Si", 0.8834, 0.1323, 0.0438], ["Si", 0.6268, 0.8864, 0.0405], ["Si", 0.8717, 0.6313, 0.0475], ["Si", 0.0156, 0.2245, 0.9936], ["Si", 0.2228, 0.0136, 0.9913], ["Si", 0.0054, 0.7229, 0.9977], ["Si", 0.2234, 0.5202, 0.9977], ["Si", 0.5043, 0.2294, 0.9945], ["Si", 0.6686, 0.9892, 0.9719], ["Si", 0.5097, 0.7219, 0.0111], ["Si", 0.7339, 0.533, 0.0029], ["Sn", 0.6231, 0.125, 0.523], ["Sn", 0.6882, 0.9282, 0.6738], ["Sn", 0.2166, 0.7779, 0.7031], ["O", 0.8365, 0.1442, 0.7337], ["Sn", 0.1821, 0.2248, 0.725], ["O", 0.6034, 0.5852, 0.6578], ["O", 0.5543, 0.5284, 0.5654], ["O", 0.537, 0.3302, 0.8794], ["O", 0.6435, 0.3556, 0.7166], ["O", 0.4398, 0.3138, 0.9603], ["O", 0.103, 0.3908, 0.7168], ["O", 0.0514, 0.14, 0.7705], ["O", 0.599, 0.5776, 0.7408], ["Sn", 0.5137, 0.7485, 0.7602], ["Sn", 0.6316, 0.3721, 0.5825], ["Sn", 0.2918, 0.9569, 0.7808], ["Sn", 0.7367, 0.6404, 0.7018], ["O", 0.0101, 0.6154, 0.6185], ["O", 0.3126, 0.6667, 0.6678], ["O", 0.2866, 0.4907, 0.851], ["Ti", 0.8381, 0.7693, 0.8071], ["O", 0.9514, 0.7438, 0.9497], ["Sn", 0.9003, 0.8664, 0.5286], ["O", 0.9037, 0.9039, 0.7849], ["Sn", 0.507, 0.4399, 0.6793], ["O", 0.6747, 0.5496, 0.8221], ["O", 0.661, 0.787, 0.8002], ["O", 0.241, 0.697, 0.4694], ["Sn", 0.6388, 0.4905, 0.8786], ["O", 0.6243, 0.0776, 0.8588], ["O", 0.256, 0.9584, 0.9443], ["O", 0.1401, 0.8867, 0.7496], ["O", 0.7768, 0.8789, 0.86], ["O", 0.5872, 0.7995, 0.5745], ["Sn", 0.6651, 0.4286, 0.7761], ["Sn", 0.9439, 0.7782, 0.6318], ["Ti", 0.5482, 0.2209, 0.8345], ["O", 0.1327, 0.1282, 0.4508], ["O", 0.9734, 0.4188, 0.5651], ["O", 0.7612, 0.7526, 0.646], ["O", 0.2084, 0.0183, 0.8362], ["O", 0.7085, 0.2052, 0.4746], ["Sn", 0.1256, 0.5988, 0.8512], ["O", 0.4364, 0.7557, 0.9676], ["O", 0.8669, 0.4042, 0.7726], ["O", 0.0471, 0.1523, 0.5954], ["O", 0.0844, 0.0898, 0.6891], ["O", 0.5917, 0.0829, 0.7022], ["Sn", 0.223, 0.215, 0.8359], ["O", 0.3737, 0.8714, 0.7232], ["O", 0.3587, 0.45, 0.7203], ["O", 0.466, 0.4797, 0.4712], ["O", 0.7024, 0.6571, 0.9026], ["Sn", 0.1671, 0.9187, 0.8912], ["Ti", 0.3901, 0.3999, 0.5122], ["O", 0.8726, 0.3696, 0.4479], ["O", 0.3785, 0.8805, 0.444], ["O", 0.5813, 0.1114, 0.9751], ["O", 0.1267, 0.3994, 0.6357], ["O", 0.3042, 0.9968, 0.6304], ["O", 0.2006, 0.7546, 0.8707], ["O", 0.1222, 0.1235, 0.9849], ["O", 0.8746, 0.5177, 0.689], ["O", 0.4827, 0.7988, 0.8781], ["Sn", 0.2712, 0.2935, 0.6081], ["O", 0.6226, 0.6335, 0.9912], ["O", 0.9889, 0.9575, 0.4833], ["O", 0.0649, 0.7315, 0.5389], ["O", 0.3642, 0.6578, 0.7772], ["O", 0.1228, 0.5503, 0.7905], ["Sn", 0.9562, 0.5814, 0.5407], ["Sn", 0.4506, 0.9103, 0.5889], ["O", 0.7375, 0.2346, 0.5623], ["O", 0.3071, 0.8325, 0.5612], ["O", 0.769, 0.4946, 0.6019], ["Sn", 0.3341, 0.475, 0.7861], ["O", 0.8634, 0.1833, 0.8609], ["O", 0.4924, 0.5495, 0.9112], ["O", 0.0391, 0.5063, 0.899], ["O", 0.94, 0.6824, 0.8495], ["O", 0.8399, 0.7182, 0.5678], ["O", 0.1049, 0.8489, 0.6572], ["Sn", 0.8906, 0.2292, 0.7942], ["O", 0.5139, 0.2979, 0.5365], ["O", 0.103, 0.6301, 0.7081], ["O", 0.2947, 0.2952, 0.4801], ["O", 0.2901, 0.5166, 0.5387], ["O", 0.3163, 0.0972, 0.7414], ["O", 0.7201, 0.8444, 0.4263], ["O", 0.2494, 0.2664, 0.8947], ["Sn", 0.9895, 0.5235, 0.7447], ["O", 0.4582, 0.9012, 0.7982], ["O", 0.861, 0.2761, 0.6421], ["Sn", 0.8638, 0.1278, 0.5917], ["O", 0.0487, 0.2983, 0.8356], ["O", 0.5293, 0.0305, 0.48], ["Sn", 0.9627, 0.3295, 0.8907], ["O", 0.643, 0.6249, 0.4489], ["Sn", 0.2233, 0.5069, 0.6761], ["O", 0.7977, 0.0397, 0.9518], ["Sn", 0.7241, 0.2166, 0.6831], ["O", 0.7913, 0.0144, 0.5432], ["Sn", 0.2448, 0.6909, 0.5309], ["Sn", 0.9398, 0.4419, 0.6283], ["O", 0.514, 0.9201, 0.6497], ["Sn", 0.8805, 0.6115, 0.9114], ["O", 0.6283, 0.881, 0.9398], ["Sn", 0.4085, 0.0483, 0.6846], ["O", 0.5171, 0.0671, 0.57], ["O", 0.961, 0.2723, 0.9491], ["O", 0.0159, 0.5339, 0.4824], ["O", 0.3068, 0.2135, 0.6732], ["O", 0.9682, 0.9262, 0.5938], ["Sn", 0.368, 0.4038, 0.9095], ["O", 0.5894, 0.3056, 0.6409], ["O", 0.8179, 0.5077, 0.9621], ["O", 0.839, 0.7329, 0.4873], ["O", 0.2602, 0.4893, 0.9501], ["O", 0.6428, 0.8012, 0.7169], ["O", 0.1183, 0.6256, 0.9943], ["Ti", 0.5472, 0.7312, 0.9242], ["Sn", 0.8381, 0.0234, 0.8911], ["Sn", 0.9722, 0.9989, 0.7336], ["O", 0.8781, 0.9007, 0.6892], ["O", 0.8556, 0.661, 0.7573], ["O", 0.0148, 0.0024, 0.8999], ["Sn", 0.593, 0.9039, 0.8449], ["O", 0.3663, 0.4393, 0.6375], ["O", 0.7533, 0.0702, 0.6398], ["O", 0.4929, 0.3791, 0.7967], ["O", 0.6988, 0.2578, 0.8021], ["O", 0.2437, 0.3083, 0.7814], ["Sn", 0.1201, 0.0178, 0.6297], ["O", 0.4021, 0.1563, 0.8262], ["O", 0.8161, 0.4386, 0.8836], ["Sn", 0.6611, 0.6505, 0.5964]]}, "structure_after_r2scan": {"lattice_angstrom": [[10.88, 0.0, 0.0], [0.0, 10.88, 0.0], [0.0, 0.0, 31.528]], "sites_fractional": [["Si", 0.0278, 0.008, 0.4414], ["Si", 0.2269, 0.2246, 0.4355], ["Si", 0.9813, 0.4686, 0.4305], ["Si", 0.287, 0.7701, 0.4282], ["Si", 0.4781, 0.9892, 0.4321], ["Si", 0.7714, 0.2654, 0.4321], ["Si", 0.5287, 0.5234, 0.4259], ["Si", 0.7607, 0.6932, 0.4392], ["Si", 0.1294, 0.368, 0.3904], ["Si", 0.3693, 0.1269, 0.3897], ["Si", 0.1271, 0.873, 0.3916], ["Si", 0.3857, 0.6289, 0.384], ["Si", 0.629, 0.3688, 0.3875], ["Si", 0.8843, 0.1176, 0.3933], ["Si", 0.6276, 0.8918, 0.3904], ["Si", 0.8817, 0.6113, 0.3862], ["Si", 0.0009, 0.2466, 0.3468], ["Si", 0.2474, 0.9993, 0.346], ["Si", 0.0012, 0.7503, 0.3467], ["Si", 0.2508, 0.499, 0.3463], ["Si", 0.4972, 0.2484, 0.3459], ["Si", 0.7555, 0.0059, 0.346], ["Si", 0.5102, 0.7584, 0.3446], ["Si", 0.749, 0.4969, 0.3438], ["Si", 0.125, 0.125, 0.3019], ["Si", 0.375, 0.375, 0.3019], ["Si", 0.125, 0.625, 0.3019], ["Si", 0.375, 0.875, 0.3019], ["Si", 0.625, 0.125, 0.3019], ["Si", 0.875, 0.375, 0.3019], ["Si", 0.625, 0.625, 0.3019], ["Si", 0.875, 0.875, 0.3019], ["Si", 0.0, 0.0, 0.2588], ["Si", 0.25, 0.25, 0.2588], ["Si", 0.0, 0.5, 0.2588], ["Si", 0.25, 0.75, 0.2588], ["Si", 0.5, 0.0, 0.2588], ["Si", 0.75, 0.25, 0.2588], ["Si", 0.5, 0.5, 0.2588], ["Si", 0.75, 0.75, 0.2588], ["Si", 0.125, 0.375, 0.2157], ["Si", 0.375, 0.125, 0.2157], ["Si", 0.125, 0.875, 0.2157], ["Si", 0.375, 0.625, 0.2157], ["Si", 0.625, 0.375, 0.2157], ["Si", 0.875, 0.125, 0.2157], ["Si", 0.625, 0.875, 0.2157], ["Si", 0.875, 0.625, 0.2157], ["Si", 0.0, 0.25, 0.1725], ["Si", 0.25, 0.0, 0.1725], ["Si", 0.0, 0.75, 0.1725], ["Si", 0.25, 0.5, 0.1725], ["Si", 0.5, 0.25, 0.1725], ["Si", 0.75, 0.0, 0.1725], ["Si", 0.5, 0.75, 0.1725], ["Si", 0.75, 0.5, 0.1725], ["Si", 0.125, 0.125, 0.1294], ["Si", 0.375, 0.375, 0.1294], ["Si", 0.125, 0.625, 0.1294], ["Si", 0.375, 0.875, 0.1294], ["Si", 0.625, 0.125, 0.1294], ["Si", 0.875, 0.375, 0.1294], ["Si", 0.625, 0.625, 0.1294], ["Si", 0.875, 0.875, 0.1294], ["Si", 0.0001, 0.9965, 0.0845], ["Si", 0.2499, 0.2497, 0.0848], ["Si", 0.9972, 0.5003, 0.0864], ["Si", 0.2443, 0.7545, 0.085], ["Si", 0.493, 0.0057, 0.0854], ["Si", 0.746, 0.2537, 0.0845], ["Si", 0.5014, 0.4924, 0.0859], ["Si", 0.7475, 0.758, 0.0869], ["Si", 0.1226, 0.3761, 0.043], ["Si", 0.368, 0.124, 0.0385], ["Si", 0.1184, 0.8759, 0.037], ["Si", 0.3636, 0.6128, 0.0469], ["Si", 0.6248, 0.373, 0.0381], ["Si", 0.8913, 0.143, 0.0455], ["Si", 0.6205, 0.8833, 0.0438], ["Si", 0.8704, 0.6303, 0.0462], ["Si", 0.0247, 0.236, 0.9968], ["Si", 0.2222, 0.0196, 0.9927], ["Si", 0.003, 0.7264, 0.998], ["Si", 0.2199, 0.5243, 0.9985], ["Si", 0.5068, 0.2345, 0.9954], ["Si", 0.6676, 0.9889, 0.9795], ["Si", 0.5077, 0.7245, 0.0114], ["Si", 0.7306, 0.535, 0.0017], ["Sn", 0.6068, 0.1449, 0.5199], ["Sn", 0.701, 0.9401, 0.6717], ["Sn", 0.2282, 0.7756, 0.7176], ["O", 0.8385, 0.1625, 0.7261], ["Sn", 0.191, 0.2454, 0.7211], ["O", 0.5886, 0.6024, 0.6539], ["O", 0.5703, 0.5445, 0.5598], ["O", 0.5263, 0.3522, 0.8744], ["O", 0.6262, 0.3773, 0.7121], ["O", 0.4526, 0.319, 0.9588], ["O", 0.0885, 0.4148, 0.7115], ["O", 0.1027, 0.1376, 0.7687], ["O", 0.576, 0.6025, 0.7381], ["Sn", 0.5039, 0.7785, 0.7563], ["Sn", 0.6306, 0.3862, 0.5802], ["Sn", 0.2824, 0.0125, 0.7855], ["Sn", 0.7187, 0.6516, 0.6988], ["O", 0.0409, 0.6153, 0.6296], ["O", 0.2923, 0.6691, 0.672], ["O", 0.2693, 0.5142, 0.8469], ["Ti", 0.8293, 0.7856, 0.8047], ["O", 0.9413, 0.7518, 0.9513], ["Sn", 0.9327, 0.8712, 0.5424], ["O", 0.9061, 0.9127, 0.7829], ["Sn", 0.4854, 0.4557, 0.6743], ["O", 0.6501, 0.5698, 0.819], ["O", 0.6511, 0.8132, 0.7986], ["O", 0.2505, 0.6929, 0.4697], ["Sn", 0.6286, 0.5101, 0.8761], ["O", 0.5719, 0.1036, 0.8527], ["O", 0.2594, 0.9653, 0.946], ["O", 0.1566, 0.9003, 0.7581], ["O", 0.7629, 0.9168, 0.8604], ["O", 0.5885, 0.8078, 0.5702], ["Sn", 0.639, 0.4495, 0.7728], ["Sn", 0.9776, 0.7712, 0.6567], ["Ti", 0.5123, 0.2427, 0.829], ["O", 0.128, 0.1192, 0.451], ["O", 0.9598, 0.4466, 0.5585], ["O", 0.7767, 0.7615, 0.646], ["O", 0.1957, 0.0388, 0.8434], ["O", 0.7121, 0.2114, 0.4745], ["Sn", 0.1085, 0.6114, 0.8509], ["O", 0.4381, 0.7685, 0.968], ["O", 0.8359, 0.4177, 0.7687], ["O", 0.0501, 0.1401, 0.5933], ["O", 0.082, 0.1115, 0.6869], ["O", 0.594, 0.0949, 0.6986], ["Sn", 0.197, 0.2397, 0.8353], ["O", 0.3899, 0.8782, 0.7154], ["O", 0.3348, 0.4515, 0.7152], ["O", 0.4521, 0.4736, 0.4668], ["O", 0.6945, 0.6769, 0.9002], ["Sn", 0.1662, 0.9284, 0.8937], ["Ti", 0.3776, 0.3966, 0.5087], ["O", 0.871, 0.3728, 0.4447], ["O", 0.3813, 0.878, 0.4435], ["O", 0.589, 0.1171, 0.978], ["O", 0.1134, 0.3889, 0.6301], ["O", 0.3111, 0.0047, 0.6264], ["O", 0.1859, 0.7641, 0.8719], ["O", 0.1255, 0.1329, 0.9843], ["O", 0.8613, 0.5368, 0.6869], ["O", 0.4755, 0.8267, 0.8791], ["Sn", 0.2657, 0.2961, 0.6044], ["O", 0.6201, 0.6373, 0.9916], ["O", 0.9897, 0.9399, 0.4852], ["O", 0.0636, 0.7251, 0.5349], ["O", 0.3394, 0.6815, 0.7655], ["O", 0.1009, 0.5706, 0.7885], ["Sn", 0.9371, 0.5898, 0.5225], ["Sn", 0.4515, 0.9144, 0.5866], ["O", 0.7299, 0.241, 0.5605], ["O", 0.3085, 0.8262, 0.5618], ["O", 0.7636, 0.5043, 0.6048], ["Sn", 0.3063, 0.4983, 0.7819], ["O", 0.8245, 0.1948, 0.8857], ["O", 0.4848, 0.567, 0.9102], ["O", 0.0236, 0.5216, 0.8992], ["O", 0.9255, 0.7012, 0.8486], ["O", 0.8409, 0.715, 0.5628], ["O", 0.1311, 0.8703, 0.6714], ["Sn", 0.8425, 0.2283, 0.7927], ["O", 0.5107, 0.3087, 0.5335], ["O", 0.0633, 0.673, 0.7109], ["O", 0.2854, 0.2865, 0.4786], ["O", 0.2886, 0.5136, 0.5378], ["O", 0.3258, 0.1086, 0.7331], ["O", 0.7198, 0.8321, 0.4267], ["O", 0.2751, 0.2748, 0.8898], ["Sn", 0.9661, 0.5352, 0.7438], ["O", 0.4389, 0.9162, 0.7973], ["O", 0.8564, 0.2939, 0.6372], ["Sn", 0.8665, 0.1489, 0.5918], ["O", 0.0341, 0.3084, 0.8461], ["O", 0.5242, 0.0433, 0.4766], ["Sn", 0.9337, 0.3389, 0.8966], ["O", 0.6349, 0.6132, 0.445], ["Sn", 0.1945, 0.5193, 0.6675], ["O", 0.8093, 0.0271, 0.9678], ["Sn", 0.7178, 0.2337, 0.6807], ["O", 0.8226, 0.0153, 0.5504], ["Sn", 0.2437, 0.6877, 0.5308], ["Sn", 0.9371, 0.4584, 0.622], ["O", 0.5292, 0.9316, 0.6446], ["Sn", 0.8704, 0.6266, 0.9107], ["O", 0.6332, 0.8945, 0.9413], ["Sn", 0.415, 0.0484, 0.6809], ["O", 0.5106, 0.0724, 0.5656], ["O", 0.9701, 0.3022, 0.956], ["O", 0.0354, 0.5243, 0.4741], ["O", 0.3041, 0.2245, 0.6666], ["O", 0.0025, 0.8918, 0.604], ["Sn", 0.3721, 0.4133, 0.9111], ["O", 0.5784, 0.3195, 0.637], ["O", 0.8026, 0.5116, 0.9578], ["O", 0.8371, 0.6955, 0.4828], ["O", 0.2579, 0.4872, 0.9516], ["O", 0.6463, 0.8198, 0.7152], ["O", 0.1143, 0.628, 0.9919], ["Ti", 0.5428, 0.7517, 0.9232], ["Sn", 0.837, 0.025, 0.9044], ["Sn", 0.9861, 0.0203, 0.7356], ["O", 0.8907, 0.9124, 0.6925], ["O", 0.8346, 0.6753, 0.7575], ["O", 0.0113, 0.9986, 0.9085], ["Sn", 0.5818, 0.9282, 0.8428], ["O", 0.3475, 0.4566, 0.6313], ["O", 0.7619, 0.0837, 0.6393], ["O", 0.4638, 0.4076, 0.7926], ["O", 0.6513, 0.2729, 0.7961], ["O", 0.2146, 0.3371, 0.7796], ["Sn", 0.1257, 0.017, 0.6324], ["O", 0.3637, 0.1705, 0.8122], ["O", 0.8045, 0.4591, 0.8784], ["Sn", 0.674, 0.6667, 0.5931]]}, "definitions": "The barrier for holes is the channel's valence edge less the insulator's, and that for electrons is the insulator's conduction edge less the channel's. By our own rule, the glass's valence edge passes over one filled level for every 20 anions, which in oxides usually puts it 0.2 to 0.7 eV under the highest, and with nitrogen can put it further. Its conduction edge passes over up to as many empty levels that are spread over fewer than ten atoms.", "notes_on_the_results": {"why_null": "Most of this design's stacks have no gap, so charge can cross their interfaces and pin the line-up. The mean barriers are left null, as are those of each stack with no gap."}, "run_times": ["r²SCAN and HSE06 on the channel's crystal in our DFT code (8 atoms): 26 s on 16 vCPUs (Intel Xeon).", "melt, quench and vibrations of the glass with PET-MAD, 6 runs (111 atoms): 895 to 1,900 s each on 4 vCPUs (AMD EPYC, Intel Xeon).", "r²SCAN relaxation of the glass in our DFT code, 6 runs (111 atoms): 127 to 674 s each on 16 vCPUs (AMD EPYC, Intel Xeon).", "levels of the glass in our DFT code, once with HSE06 and twice with dielectric-dependent PBE0, 6 runs (111 atoms): 401 to 671 s each on 16 vCPUs (AMD EPYC, Intel Xeon).", "melt and quench of the insulator on the channel with PET-MAD, 10 runs (224 atoms): 416 to 1,428 s each on 16 vCPUs (AMD EPYC, Intel Xeon).", "r²SCAN relaxation of the stack in our DFT code, 10 runs (224 atoms): 136 to 316 s each on 16 vCPUs (AMD EPYC, Intel Xeon)."]}